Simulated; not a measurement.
{"formula": "Sm2OS2", "space_group": "P2_1/c", "property": "Bader charges", "method": {"name": "r²SCAN, with Bader's analysis of the density", "program": "our DFT code", "known_error": "In our tests on ten compounds of lanthanides with 4f in the core, our DFT code's charge on the lanthanide was 0.03 to 0.08 e higher than VASP's, and no other element's differed by more."}, "notes": ["Sites are numbered by element in the order of the structure's list, and are given only where an element's atoms differ by 0.05 e or more.", "A Bader charge is not an oxidation state: in a salt it's usually smaller, and in an alloy it also counts how the atoms share the space.", "Our own script averages the atoms' charges, and gives any maximum of the density on a bond between two like atoms of a non-metal or metalloid to those atoms.", "The remaining notes are on the crystal's structure and ground state.", "Sm is calculated as trivalent, with its 4f electrons held in the core, so their moment and levels are left out. Its PAW file is pslibrary's, regenerated with an added f projector that was set by agreement with VASP.", "Sm's empty 4f level may really lie below the conduction band, and narrow the gap.", "The gap in r²SCAN is usually too narrow, unless a real 4f level lies inside it."], "caution": "The crystal's structure or ground state is in some doubt; see the notes after the results.", "structure": {"cell": {"a": 8.442, "b": 7.071, "c": 6.998, "beta": 99.01}, "sites": [["Sm", "4e", 0.079, 0.1389, 0.3173], ["Sm", "4e", 0.362, 0.5549, 0.249], ["O", "4e", 0.117, 0.0875, 0.6493], ["S", "4e", 0.1777, 0.6401, 0.5681], ["S", "4e", 0.4224, 0.2237, 0.4706]], "relaxed_in": "r²SCAN", "starting_structure": "a calculated one from the Materials Project"}, "values": {"mean_charges_e": {"Sm": 2.04, "O": -1.4, "S": -1.34}, "charges_of_unlike_sites_e": {"Sm1": 2.08, "Sm2": 2.0}, "mean_basin_volumes_Å3": {"Sm": 16.9, "O": 13.2, "S": 28.1}}, "ground_state": {"method": "r²SCAN", "program": "our DFT code", "energy_above_hull_meV_per_atom": 4, "magnetic_order_without_4f_moments": "none"}, "notes_on_the_results": {"notes": ["The remaining notes are on the crystal's structure and ground state.", "Learned potentials relaxed some other structures of this formula and put them higher, and DFT didn't calculate them, so one may still be lower."]}, "run_times": {"this_property": ["Our DFT code, r²SCAN single point with Bader charges (20 atoms, 112 k-points): 14 s on 16 vCPUs (AMD EPYC)."]}}